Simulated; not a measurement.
{"formula": "Hf6ZrTi", "space_group": "Amm2", "property": "relaxed structure and formation energy", "method": {"name": "r²SCAN", "program": "dft", "known_error": "On alloys and other crystals with few anions or none in our tests, it missed measured formation enthalpies by 0.05 eV per atom and volumes by 1.5% on average. Its competing phases and elements may have used any of our builds. Put on one zero, their energies agreed within 0.13 meV per atom in nine of ten, but about one magnetic run in fifty ended in another state."}, "notes": ["A learned potential took the relaxation's first steps, and DFT finished it. No distortion of lower symmetry was looked for, except any that an order of spins or orbitals brings, so the crystal may be unstable against one.", "The values with spin–orbit coupling rest on a further run, with no atom moved. All the others leave it out.", "The hull is built from a list of measured and predicted phases of these elements, in the same method. Most of those were relaxed by a learned potential and then loosely by DFT, which in a few left the potential's cell as it was.", "In our tests the cohesive energies of 22 transition metals missed by 0.4 eV per atom on average, and a compound carries its elements' errors in proportion.", "The states at the Fermi level are averaged over about 0.1 eV.", "A label such as Hf1 counts that element's sites, in the structure's order.", "The formation energy is relative to hcp Hf, ω-Zr (lower in r²SCAN than its usual form) and ω-Ti (lower in r²SCAN than its usual form).", "Our list of phases has no other structure of this formula, so none was compared."], "values": {"formation_energy_eV_per_atom": 0.024, "energy_above_hull_meV_per_atom": 33, "cohesive_energy_eV_per_atom": 6.04, "band_gap_eV": 0.0, "states_at_fermi_level_per_eV_per_atom": 0.68, "unenhanced_sommerfeld_coefficient_mJ_per_K2_per_mol_of_atoms": 1.59, "density_g_per_cm3": 11.47, "volume_Å3_per_atom": 21.9, "magnetic_order": "none", "formation_energy_with_spin_orbit_eV_per_atom": 0.022, "band_gap_with_spin_orbit_eV": 0.0, "states_at_fermi_level_with_spin_orbit_per_eV_per_atom": 0.69, "dimensions_of_bonding": 3, "is_polar": true, "nearest_neighbours_Å": {"Hf–Ti": 3.09, "Hf–Hf": 3.1, "Zr–Ti": 3.1}, "neighbours": {"Hf1": "10 Hf (6 at 3.10 and 4 at 3.18 Å) and 2 Zr at 3.17 Å [anticuboctahedron]", "Hf2": "10 Hf at 3.10 to 3.19 Å and 2 Ti at 3.17 Å [anticuboctahedron]", "Hf3": "2 Ti at 3.09 Å, 8 Hf at 3.11 to 3.22 Å and 2 Zr at 3.13 and 3.23 Å [anticuboctahedron]", "Hf4": "8 Hf at 3.10 to 3.20 Å, 2 Zr at 3.12 Å and 2 Ti at 3.16 and 3.20 Å [anticuboctahedron]", "Zr": "2 Ti at 3.10 Å and 10 Hf at 3.12 to 3.23 Å [anticuboctahedron]", "Ti": "10 Hf at 3.09 to 3.20 Å and 2 Zr at 3.10 Å [anticuboctahedron]"}, "lowest_mixture_of_other_formulas": [{"formula": "Hf", "share_of_atoms": 0.625}, {"formula": "HfTi2", "space_group": "P6/mmm", "share_of_atoms": 0.188, "formation_energy_eV_per_atom": -0.017, "structure_is_from": "OQMD"}, {"formula": "HfZr2", "space_group": "P6/mmm", "share_of_atoms": 0.188, "formation_energy_eV_per_atom": -0.03, "structure_is_from": "OQMD"}], "energy_above_that_mixture_meV_per_atom": 33}, "structure": {"cell": {"a": 5.013, "b": 6.347, "c": 11.012}, "sites": [["Hf", "2a", 0, 0, 0], ["Hf", "2b", 0.5, 0, 0.1654], ["Hf", "4d", 0, 0.2465, 0.7489], ["Hf", "4e", 0.5, 0.2481, 0.9164], ["Zr", "2a", 0, 0, 0.503], ["Ti", "2b", 0.5, 0, 0.6679]], "relaxed_in": "r²SCAN", "before_relaxation": {"source": "a calculated one from the Alexandria database", "space_group": "Amm2", "cell": {"a": 5.015, "b": 6.351, "c": 11.003}, "sites": [["Hf", "2a", 0, 0, 0], ["Hf", "2b", 0.5, 0, 0.1657], ["Hf", "4d", 0, 0.2468, 0.7486], ["Hf", "4e", 0.5, 0.2483, 0.9167], ["Zr", "2a", 0, 0, 0.5025], ["Ti", "2b", 0.5, 0, 0.6677]]}}, "notes_on_the_results": {"notes": ["No lower state came from starting with parallel or opposed spins."]}, "run_times": {"relaxation_and_ground_state": ["The learned potential PET-MAD, first guess at the structure, which DFT may not use (8 atoms): 12 s on 4 vCPUs (AMD EPYC).", "r²SCAN single point, 8 runs (8 atoms): from 15 s (192 k-points, light settings) to 36 s (504 k-points) on 4 vCPUs (Intel Xeon), summing to 3.3 min.", "r²SCAN single point, 5 runs (16 atoms, spin-polarised, light settings): from 28 s to 49 s (both of those: 96 k-points) on 16 vCPUs, summing to 3.2 min.", "r²SCAN relaxation (8 atoms, 252 k-points, 4 steps): 22 s on 16 vCPUs (Intel Xeon).", "r²SCAN single point with band energies (8 atoms, 252 k-points, bands at 220 k-points): 30 s on 16 vCPUs (Intel Xeon).", "r²SCAN single point with density of states (8 atoms, 150 k-points, 1,200-point k-mesh for the density of states): 36 s on 16 vCPUs (Intel Xeon).", "r²SCAN+SOC single point with density of states (8 atoms, 150 k-points, 1,200-point k-mesh for the density of states): 2.3 min on 16 vCPUs (Intel Xeon).", "Together these used 2.1 vCPU-hours."]}}